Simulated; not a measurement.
{"formula": "RbDyMgTe3", "space_group": "Cmcm", "property": "band gap", "method": {"name": "HSE06, without phonons or spin–orbit coupling, but for the values that name the coupling", "program": "our DFT code", "known_error": "In our tests on six semiconductors with 4f electrons in the core, HSE06's gap was narrower than the measured one, mostly an edge of absorption, by 0.35 eV on average and by up to 0.6."}, "notes": ["Real 4f levels can lie within the gap, and absorb light below it.", "Coordinates of k are in the reciprocal axes of the conventional cell.", "The remaining notes are on the crystal's structure and ground state.", "Dy is calculated as trivalent, with its 4f electrons held in the core, so their moment and levels are left out. Its PAW file is pslibrary's, regenerated with an added f projector that was set by agreement with VASP.", "The ground state's values with spin–orbit coupling are our DFT code's without it, plus the changes that VASP finds in r²SCAN, since our DFT code can't add it with our PAW files that hold 4f electrons in the core."], "caution": "The crystal's structure or ground state is in some doubt; see the notes after the results.", "structure": {"cell": {"a": 4.483, "b": 15.987, "c": 11.756}, "sites": [["Rb", "4c", 0, 0.2527, 0.25], ["Dy", "4a", 0, 0, 0], ["Mg", "4c", 0, 0.5377, 0.25], ["Te", "4c", 0, 0.9331, 0.25], ["Te", "8f", 0, 0.3715, 0.552]], "relaxed_in": "r²SCAN+rVV10", "starting_structure": "a calculated one from the Alexandria database"}, "values": {"band_gap_eV": 2.34, "gap_type": "indirect", "valence_top_at": "Γ", "conduction_bottom_at": "zone-boundary point k = (0, 1, 0)", "least_direct_gap_eV": 2.44, "least_direct_gap_at": "zone-boundary point k = (0, 1, 0)", "band_gap_with_spin_orbit_eV": 2.09, "least_direct_gap_with_spin_orbit_eV": 2.19}, "ground_state": {"method": "r²SCAN+rVV10", "program": "our DFT code", "energy_above_hull_meV_per_atom": 9, "band_gap_eV": 1.97, "band_gap_with_spin_orbit_eV": 1.72, "magnetic_order_without_4f_moments": "none"}, "notes_on_the_results": {"notes": ["The gap with spin–orbit coupling is HSE06's, less the 0.25 eV that the coupling takes from the gap in VASP's r²SCAN on this structure. That is only an estimate, and may be too wide, since VASP's band edges weren't searched for. The least direct gap with it is estimated in the same way. The coupling can't be added in our DFT code, since our PAW files with 4f electrons in the core are only scalar-relativistic.", "The remaining notes are on the crystal's structure and ground state.", "The ground state's band edges weren't searched for again with spin–orbit coupling, so its gap with that may be too wide."]}, "run_times": {"this_property": ["Our DFT code, HSE06 single point with band energies (12 atoms, 24 k-points, bands at 3 k-points): 2.1 min on 16 vCPUs (Intel Xeon)."]}}